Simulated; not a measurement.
{"formula": "BiSeI", "space_group": "Pnma", "property": "relaxed structure and ground state", "method": {"name": "r²SCANh", "program": "dft", "in_general": "The crystal is relaxed with density functional theory in a plane-wave PAW code, using r²SCANh, a hybrid of r²SCAN with a tenth of exact exchange, with spin. DFT starts from a learned potential's guess (PET-MAD or PET-OMat) where that lies near the starting structure, and from the starting structure too where the guess goes far. A few collinear magnetic orders are tried wherever a moment survives, and the relaxation keeps the starting symmetry unless such an order lowers it. All this is at 0 K, for perfectly ordered crystals, without zero-point energy, spin–orbit coupling, a Hubbard U or long-range dispersion forces. Here r²SCAN relaxes each crystal first and searches its magnetic orders. r²SCANh then relaxes it again on a coarser k-mesh, and its energy is corrected to the usual mesh by the change that r²SCAN shows between the two. That leaves an error of about 2 meV per atom in an insulator, and up to 20 in a metal. Where both functionals give a crystal no moments and a gap of over 0.15 eV, and r²SCAN shows that the coarser mesh displaces its structure, that is corrected in the same way.", "caveats": ["Spin–orbit coupling, which is left out, may narrow this gap. In our tests on 266 insulators with bismuth, pooled over methods from PBE and r²SCAN to hybrids and G₀W₀, it took 0.45 eV off the gap in the median, and up to 1.7."]}, "values": {"volume_Å3_per_atom": 34.92, "density_g_per_cm3": 6.58, "formation_energy_eV_per_atom": -0.489, "band_gap_eV": 2.35, "least_direct_gap_eV": 2.38, "magnetic_order": "none"}, "structure": {"cell": {"a": 8.941, "b": 4.249, "c": 11.029}, "sites": [["Bi", "4c", 0.1143, 0.25, 0.1277], ["Se", "4c", 0.3312, 0.25, 0.4584], ["I", "4c", 0.0209, 0.25, 0.6818]], "relaxed_in": "r²SCANh", "starting_structure": "a measured one from the Crystallography Open Database", "before_relaxation": {"space_group": "Pnma", "cell": {"a": 8.697, "b": 4.221, "c": 10.574}, "sites": [["Bi", "4c", 0.1285, 0.25, 0.1275], ["Se", "4c", 0.3306, 0.25, 0.4485], ["I", "4c", 0.0149, 0.25, 0.6718]]}}, "measured": ["Measured at an unlisted temperature: a = 8.697 Å, b = 4.221 Å and c = 10.574 Å (Braun and DiSalvo, Acta Crystallographica C, 2000; COD 2010577). The relaxed volume is 7.9% larger. In the measured cell, the relaxed fractional coordinates put every atom within 0.13 Å of its measured place."], "notes_on_the_results": {"notes": ["Relaxed BiSeI: space group Pnma, 12 atoms in the primitive cell, 34.92 Å³ per atom, 6.58 g/cm³", "Neighbours: Bi has 3 Se (1 at 2.70 and 2 at 2.87 Å) and 2 I at 3.22 Å. Se has 3 Bi (1 at 2.70 and 2 at 2.87 Å). I has 2 Bi at 3.22 Å (82° apart).", "The strongest bonds, judged by their lengths, form chains, and the shortest contact between those is Se–I at 3.71 Å.", "Formation energy: −0.489 eV per atom, from rhombohedral Bi (space group R-3m), trigonal Se (space group P3_121) and solid I₂ (space group Cmce).", "Magnetism: no moments.", "r²SCAN had relaxed the crystal to 35.09 Å³ per atom.", "Band gap (r²SCANh): 2.35 eV, indirect, from a point near k = (0, 0, 0.4) to a point near k = (0.29, 0, 0.37). At their nearest, the two edges' k-points lie 0.21 Å⁻¹ apart. The least direct gap is 2.38 eV, at a point near k = (0.28, 0, 0.35). Spin–orbit coupling, which is left out, may narrow this gap. In our tests on 266 insulators with bismuth, pooled over methods from PBE and r²SCAN to hybrids and G₀W₀, it took 0.45 eV off the gap in the median, and up to 1.7. On this structure r²SCAN's gap is 1.90 eV, and its least direct gap is 1.92 eV. Here k is in the reciprocal axes of the conventional cell."]}, "run_times": {"this_calculation": ["r²SCAN single point, 3 runs (12 atoms): from 8 s (20 k-points) to 32 s (30 k-points, spin-polarised) on 4 vCPUs (AMD EPYC), summing to 57 s.", "r²SCAN relaxation (12 atoms, 30 k-points, 8 steps): 33 s on 4 vCPUs (AMD EPYC).", "r²SCAN relaxation (12 atoms, 108 k-points, 2 steps): 7 s on 16 vCPUs (AMD EPYC).", "r²SCANh relaxation (12 atoms, 20 k-points, 6 steps): 53 s on 16 vCPUs (AMD EPYC).", "r²SCAN single point with band energies, 2 runs (12 atoms, 30 k-points): 8 s (bands at 64 k-points) and 12 s (bands at 41 k-points) on 16 vCPUs (AMD EPYC).", "r²SCAN single point with band energies, 3 runs (12 atoms, 30 k-points): from 15 s (bands at 27 k-points) to 29 s (bands at 10 k-points) on 4 vCPUs (AMD EPYC), summing to 61 s.", "r²SCANh single point with band energies (12 atoms, 30 k-points, bands at 4 k-points): 31 s on 16 vCPUs (AMD EPYC).", "Together these used 40 vCPU-minutes."]}}